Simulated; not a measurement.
{"material": "Pd(111) on Pt₂Si(101) (ThH₂ structure)", "family": "metal films on silicides and a germanide", "design": {"metal": "Pd(111)", "substrate": "Pt2Si(101)"}, "interface": "Pd(111) on Pt₂Si(101) (ThH₂ structure)", "metal_structure": "fcc", "model": "A clean film on a clean face, at 0 K. It is strained to a common cell with at least six of its atoms to a layer, and never to a smaller one or a multiple of that, even where the two lattices match, so it usually meets the face at many different sites. The work of adhesion is the work to part them, or twice the metal's surface energy if that is less. The contact angle follows from it by the Young–Dupré equation.", "method": "r²SCAN+rVV10 with PAW at 450 eV, in the DFT code. The learned potential PET-MAD searched for the face's reconstruction and the film's placing, and DFT relaxed the lowest that it found, with the ceramic's lower half held and the film's outer layers rigid. There is no dipole correction. Each material's crystal and surface energy, and an insulator's band edges, were calculated once beforehand, and aren't among this design's timed runs.", "check_against_measurements": {"summary": "No measurement of wetting was found for these crystals, so the values are unchecked. On insulating oxides and halides, the same method's changes were 0.73 J/m² off, against 0.84 for predicting none.", "properties": {}}, "known_limit": "The work to part is the strained film's, while the metal's surface energy is the unstrained one. The contact angle, the cap on the work of adhesion and any interface energy therefore mix the two, and may be biased where the strain changes the film's area by over 5%, as it does in this cell. The size of that bias wasn't calculated.", "caution": "Some of these results are doubtful; see the notes after them.", "work_of_adhesion_J_per_m2": 3.07, "work_to_part_J_per_m2": 3.07, "work_to_part_before_sides_relax_J_per_m2": 3.62, "work_to_part_by_PET_MAD_J_per_m2": 2.59, "given_back_as_sides_relax_J_per_m2": {"film": 0.31, "ceramic": 0.24}, "contact_angle_degrees": 51, "metal_surface_energy_J_per_m2": 1.89, "ceramic_surface_energy_mean_of_both_faces_J_per_m2": 1.71, "first_layer_above_highest_ceramic_atom_angstrom": 1.64, "first_layer_to_nearest_ceramic_atom": {"Pd–Pt": {"least_angstrom": 2.62, "mean_angstrom": 2.7, "film_atoms": 9, "film_atoms_near_the_least": 9, "near_means_within_angstrom": 0.35}, "Pd–Si": {"least_angstrom": 2.46, "mean_angstrom": 2.82, "film_atoms": 9, "film_atoms_near_the_least": 6, "near_means_within_angstrom": 0.35}}, "in_the_top_angstrom_of_a_cell_of_the_bare_face": "1 Pt and 1 Si", "area_angstrom2": 56.0, "film_principal_strains": [-0.0042, -0.0468], "angle_as_laid_between_film_shortest_in_plane_bond_and_face_shortest_repeat_degrees": 0.0, "k_mesh": [4, 4, 1], "crystals": ["Pt₂Si is indexed in I4/mmm, with a = 3.935 Å, c = 5.933 Å, as DFT relaxed it. It started from the Crystallography Open Database's entry 1539010, which PET-MAD relaxed first."], "structure_relaxed_by_PET_MAD": {"cell_angstrom": [[3.806, 6.887, 0.0], [-8.134, 0.0, 0.0], [0.0, 0.0, 28.005]], "elements": ["Pt", "Pt", "Pt", "Pt", "Si", "Si", "Si", "Si", "Pt", "Pt", "Pt", "Pt", "Pt", "Pt", "Pt", "Pt", "Si", "Si", "Si", "Si", "Pt", "Pt", "Pt", "Pt", "Pt", "Pt", "Pt", "Pt", "Si", "Si", "Si", "Si", "Pt", "Pt", "Pt", "Pt", "Pd", "Pd", "Pd", "Pd", "Pd", "Pd", "Pd", "Pd", "Pd", "Pd", "Pd", "Pd", "Pd", "Pd", "Pd", "Pd", "Pd", "Pd", "Pd", "Pd", "Pd", "Pd", "Pd", "Pd", "Pd", "Pd", "Pd", "Pd", "Pd", "Pd", "Pd", "Pd", "Pd", "Pd", "Pd", "Pd"], "positions_angstrom": [[-0.665, 2.613, 5.5], [-4.732, 2.613, 5.5], [1.238, 6.057, 5.5], [-2.829, 6.057, 5.5], [-2.668, 1.473, 6.004], [-6.735, 1.473, 6.004], [-0.765, 4.917, 6.004], [-4.832, 4.917, 6.004], [-0.567, 0.312, 6.941], [-4.634, 0.312, 6.941], [1.336, 3.756, 6.941], [-2.731, 3.756, 6.941], [-2.601, 1.436, 8.523], [-6.668, 1.436, 8.523], [-0.697, 4.88, 8.523], [-4.764, 4.88, 8.523], [-0.521, 0.288, 9.353], [-4.588, 0.288, 9.353], [1.382, 3.732, 9.353], [-2.685, 3.732, 9.353], [-0.62, 2.589, 10.172], [-4.683, 2.587, 10.193], [1.283, 6.032, 10.173], [-2.773, 6.027, 10.183], [-0.494, 0.272, 11.74], [-4.556, 0.282, 11.753], [1.398, 3.718, 11.737], [-2.663, 3.705, 11.753], [-0.554, 2.578, 12.732], [-4.588, 2.533, 13.834], [1.329, 5.983, 12.727], [-2.699, 5.984, 12.735], [-2.571, 1.418, 13.238], [-6.596, 1.436, 13.216], [-0.656, 4.858, 13.412], [-4.729, 4.819, 13.218], [-5.956, 1.768, 15.758], [-0.517, 1.81, 15.094], [-3.37, 6.351, 15.101], [-3.236, 1.776, 15.761], [1.995, 6.355, 15.099], [-4.673, 4.088, 15.759], [-0.698, 6.387, 15.636], [0.759, 4.069, 15.635], [-1.982, 4.062, 15.629], [-6.083, 3.331, 18.0], [-0.653, 3.315, 17.914], [-7.376, 1.023, 17.882], [-3.349, 3.33, 18.007], [-1.887, 1.01, 17.907], [-4.82, 5.655, 17.892], [-4.628, 1.018, 18.006], [0.621, 5.627, 17.924], [-2.128, 5.64, 17.893], [1.955, 4.875, 20.258], [-0.756, 4.875, 20.258], [0.686, 2.58, 20.258], [-3.468, 4.875, 20.258], [-2.025, 2.58, 20.258], [-0.583, 0.284, 20.258], [-4.736, 2.58, 20.258], [-3.294, 0.284, 20.258], [-6.005, 0.284, 20.258], [-6.063, 1.814, 22.505], [-0.64, 1.814, 22.505], [-3.526, 6.406, 22.505], [-3.352, 1.814, 22.505], [1.897, 6.406, 22.505], [-4.794, 4.11, 22.505], [-0.814, 6.406, 22.505], [0.628, 4.11, 22.505], [-2.083, 4.11, 22.505]]}, "structure_relaxed_by_DFT": {"cell_angstrom": [[3.806, 6.887, 0.0], [-8.134, 0.0, 0.0], [0.0, 0.0, 28.005]], "elements": ["Pt", "Pt", "Pt", "Pt", "Si", "Si", "Si", "Si", "Pt", "Pt", "Pt", "Pt", "Pt", "Pt", "Pt", "Pt", "Si", "Si", "Si", "Si", "Pt", "Pt", "Pt", "Pt", "Pt", "Pt", "Pt", "Pt", "Si", "Si", "Si", "Si", "Pt", "Pt", "Pt", "Pt", "Pd", "Pd", "Pd", "Pd", "Pd", "Pd", "Pd", "Pd", "Pd", "Pd", "Pd", "Pd", "Pd", "Pd", "Pd", "Pd", "Pd", "Pd", "Pd", "Pd", "Pd", "Pd", "Pd", "Pd", "Pd", "Pd", "Pd", "Pd", "Pd", "Pd", "Pd", "Pd", "Pd", "Pd", "Pd", "Pd"], "positions_angstrom": [[-0.665, 2.613, 5.5], [-4.732, 2.613, 5.5], [1.238, 6.057, 5.5], [-2.829, 6.057, 5.5], [-2.668, 1.473, 6.004], [-6.735, 1.473, 6.004], [-0.765, 4.917, 6.004], [-4.832, 4.917, 6.004], [-0.567, 0.312, 6.941], [-4.634, 0.312, 6.941], [1.336, 3.756, 6.941], [-2.731, 3.756, 6.941], [-2.601, 1.436, 8.523], [-6.668, 1.436, 8.523], [-0.697, 4.88, 8.523], [-4.764, 4.88, 8.523], [-0.521, 0.288, 9.353], [-4.588, 0.288, 9.353], [1.382, 3.732, 9.353], [-2.685, 3.732, 9.353], [-0.614, 2.583, 10.164], [-4.675, 2.582, 10.177], [1.291, 6.031, 10.164], [-2.77, 6.026, 10.177], [-0.483, 0.265, 11.737], [-4.542, 0.27, 11.743], [1.406, 3.716, 11.727], [-2.645, 3.7, 11.742], [-0.545, 2.579, 12.703], [-4.574, 2.522, 13.83], [1.33, 5.973, 12.698], [-2.679, 5.973, 12.712], [-2.555, 1.41, 13.229], [-6.587, 1.429, 13.2], [-0.645, 4.85, 13.41], [-4.717, 4.808, 13.198], [-5.945, 1.761, 15.733], [-0.506, 1.79, 15.071], [-3.36, 6.339, 15.076], [-3.226, 1.763, 15.738], [2.002, 6.337, 15.068], [-4.669, 4.075, 15.732], [-0.693, 6.368, 15.621], [0.753, 4.06, 15.615], [-1.968, 4.055, 15.614], [-6.072, 3.329, 17.957], [-0.64, 3.31, 17.867], [-7.366, 1.021, 17.832], [-3.34, 3.327, 17.96], [-1.874, 1.008, 17.854], [-4.807, 5.651, 17.841], [-4.617, 1.016, 17.961], [0.642, 5.626, 17.868], [-2.119, 5.639, 17.855], [1.959, 4.882, 20.199], [-0.752, 4.882, 20.199], [0.69, 2.586, 20.199], [-3.464, 4.882, 20.199], [-2.021, 2.586, 20.199], [-0.579, 0.291, 20.199], [-4.732, 2.586, 20.199], [-3.29, 0.291, 20.199], [-6.001, 0.291, 20.199], [-6.059, 1.821, 22.446], [-0.636, 1.821, 22.446], [-3.522, 6.413, 22.446], [-3.348, 1.821, 22.446], [1.901, 6.413, 22.446], [-4.79, 4.117, 22.446], [-0.81, 6.413, 22.446], [0.632, 4.117, 22.446], [-2.079, 4.117, 22.446]]}, "notes_on_the_results": {"warnings": ["The ceramic's top, from which the height is taken, is at its highest Si, and 0.62 Å above the bare face's. Of the atoms in its outer 1 Å, 1 of 4 Si has risen by 1.13 Å and 1 of 4 Pt has risen by 0.20 Å. The rest have kept their heights within 0.1 Å."]}, "run_times": ["search of a film's placings with PET-MAD (72 atoms): 68 s on 16 vCPUs (AMD EPYC).", "r²SCAN+rVV10 relaxation of a slab, 5 runs (36 to 72 atoms): 38 to 266 s each on 16 vCPUs (AMD EPYC)."]}